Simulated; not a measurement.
{"formula": "Sn4As3", "space_group": "R-3m", "property": "the optical frequencies, with the atoms that move in each", "method": {"name": "lattice dynamics at Γ, starting from the crystal as relaxed in MS2", "program": "VASP 6.6.1", "run_in": "MS2", "as_run": ["VASP calculated the vibrations at Γ from displacements in MS2, for the relaxed crystal."], "in_general": "The harmonic frequencies at the zone centre of the primitive cell are calculated in the ground state's own method and magnetic order, for a metal or an insulator. They leave out the longitudinal shift, anharmonicity and the rest of the zone, so they can't show that a crystal is stable. Against 15 or more crystals' measurements, r²SCAN's and HSE06's highest frequency was typically 2 or 3% off, more if soft. Our DFT code gives the force constants, or VASP the forces on displaced atoms, from which our own scripts take them. The scripts impose the crystal's symmetry and the acoustic sum rule, and find the modes."}, "notes": ["VASP calculated the vibrations at Γ from displacements in MS2, for the relaxed crystal."], "values": {"lowest_optical_vibration_at_Γ_in_cm⁻¹": 51, "highest_vibration_at_Γ_without_the_longitudinal_shift_in_cm⁻¹": 166}, "structure": {"cell": {"a": 4.074, "c": 35.828}, "sites": [["Sn", "6c", 0, 0, 0.1363], ["Sn", "6c", 0, 0, 0.2885], ["As", "3a", 0, 0, 0], ["As", "6c", 0, 0, 0.4297]], "relaxed_in": "MS2", "starting_structure": "a calculated one from the Materials Project"}, "notes_on_the_results": {"notes": ["Optical vibrations at Γ in cm⁻¹, each with the element that has the largest share of its kinetic energy: 51 (×2, 80% Sn), 59 (×2, 74% Sn), 76 (72% Sn), 86 (64% Sn), 89 (×2, 91% Sn), 111 (74% As), 112 (×2, 75% As), 133 (74% Sn), 142 (×2, 65% As), 155 (×2, 73% As), 156 (62% Sn), 166 (66% As).", "Each element's frequency in cm⁻¹, if one of its atoms moved in every primitive cell, all in step, with the other atoms held, as a root mean square over sites and directions: Sn 94 and As 120. The root mean square of all the frequencies at Γ, with the three acoustic ones as zero, is 106 cm⁻¹."]}, "run_times": {"this_calculation": ["VASP, MS2 forces in one displaced cell for Γ phonons, 8 runs (7 atoms, 675 k-points): 7.3 to 13 min each on 16 vCPUs (AMD EPYC), summing to 79 min."]}}